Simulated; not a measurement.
{"formula": "ZnMn3O7", "space_group": "R-3", "property": "electric field gradients and quadrupole couplings", "method": {"name": "r²SCAN+U (U = 1.7 eV on Mn)", "program": "dft", "known_error": "In our tests on 74 crystals, none a known magnet or with a U, 83 quadrupole couplings lay typically 10% from the measured ones, but small ones can be far off, and in four salts with nearly degenerate d orbitals Fe's Mössbauer splittings were mostly 1.6 to 3 times too large."}, "notes": ["The gradients are for atoms at rest. Vzz is the tensor's principal value of largest size. A coupling is the size of eQVzz/h, for the isotope's tabulated quadrupole moment Q (Stone, IAEA, INDC(NDS)-0833, 2021). A site's number counts its element's sites in the structure's order.", "The gradients are those of the magnetic state, whose order, uneven filling of the orbitals or slight distortion can give a site a gradient or an asymmetry that the structure's symmetry forbids. Where it makes a site's atoms differ, the largest is given. An NQR line leaves out the hyperfine field of that order, which would split it.", "The remaining notes are on the crystal's structure and ground state.", "In our tests on oxides, the gap in r²SCAN with a U missed measured ones by 0.5 eV on average, and was about as often too wide as too narrow.", "r²SCAN+U can choose the wrong magnetic order, or give one to a crystal that really has none."], "caution": "Some of these results are doubtful; see the notes after them.", "values": {"sites": {"Zn": {"Vzz_1e21_V_per_m2": -1.9, "asymmetry": 0.0, "isotope": "67Zn", "quadrupole_coupling_size_MHz": 5.62, "highest_NQR_line_MHz": 1.69}, "Mn": {"Vzz_1e21_V_per_m2": -1.64, "asymmetry": 0.94, "Vzz_axis": "at 69° to its shortest bond (to O)", "isotope": "55Mn", "quadrupole_coupling_size_MHz": 13.1, "highest_NQR_line_MHz": 3.5}, "O1": {"Vzz_1e21_V_per_m2": 1.36, "asymmetry": 0.0, "isotope": "17O", "quadrupole_coupling_size_MHz": 0.842, "highest_NQR_line_MHz": 0.253}, "O2": {"Vzz_1e21_V_per_m2": -3.71, "asymmetry": 0.14, "isotope": "17O", "quadrupole_coupling_size_MHz": 2.3, "highest_NQR_line_MHz": 0.687}, "O3": {"Vzz_1e21_V_per_m2": -9.04, "asymmetry": 0.1, "isotope": "17O", "quadrupole_coupling_size_MHz": 5.6, "highest_NQR_line_MHz": 1.68}}}, "structure": {"cell": {"a": 7.561, "c": 14.253}, "sites": [["Zn", "6c", 0, 0, 0.1269], ["Mn", "18f", 0.0496, 0.2445, 0.6654], ["O", "6c", 0, 0, 0.2641], ["O", "18f", 0.0445, 0.2378, 0.4002], ["O", "18f", 0.0532, 0.2585, 0.9276]], "relaxed_in": "r²SCAN+U (U = 1.7 eV on Mn)", "starting_structure": "a calculated one from the Materials Project"}, "ground_state": {"method": "r²SCAN+U", "program": "dft", "energy_above_hull_meV_per_atom": 20, "magnetic_order": "ferromagnetic"}, "notes_on_the_results": {"notes": ["By Löwdin's projections, Mn's d orbitals hold 4.97 electrons, and dxy + dx²−y² − (dxz + dyz)/2 − dz² is +0.01, with z along the axis of Vzz. These counts move charge from anions to cations, so they compare only between sites with like neighbours, and to about 0.03 electron. A positive imbalance makes Vzz more positive, but uneven p orbitals, which aren't counted, often outweigh it.", "Where the asymmetry is near 1, Vzz's sign and axis say little."]}, "run_times": {"this_property": ["r²SCAN+U single point with electric field gradients (22 atoms, 162 k-points, spin-polarised): 22 s on 16 vCPUs (AMD EPYC).", "r²SCAN+U single point (22 atoms, 162 k-points, spin-polarised): 24 s on 16 vCPUs (AMD EPYC).", "Together these used 12 vCPU-minutes."]}}